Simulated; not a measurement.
{"formula": "Mg(NH3)2Cl2", "space_group": "C2/m", "property": "point defect", "of": {"defect": "Cl vacancy"}, "method": {"name": "r²SCAN+rVV10 supercell at one k-point, searched from several starting structures in PBEsol, relaxed in VASP, given its energies by single points in our DFT code, corrected for its size, and set against HSE06's band edges", "program": "VASP 6.6.1 for the supercells' structures, with our DFT code for their energies, our DFT code for the band edges and the permittivity, and pydefect 0.10.1 for the correction", "known_error": "Seven anion vacancies' levels were 0.6 eV from measured ones on average; formation energies were 0.5 eV off for Schottky and Frenkel pairs, nearly all in halides, and a like calculation of neutral oxygen vacancies was 0.8 eV off. All those tests but the oxygen vacancies' had VASP's energies for the supercells, and not our DFT code's. The cells weren't relaxed again in our DFT code, which would usually change the energies only slightly. A capture's relaxation and emission peak are more sensitive to that."}, "notes": ["Charges from +1 to −1 were calculated, in a supercell of 88 atoms whose images lie 10.9 Å apart. There, at one mean-value k-point, away from Γ, VASP relaxed seven defect structures with PBEsol, and then, with r²SCAN+rVV10, the best at each charge that the defect held. A relaxation stops, often at its first step in the second functional, once it is predicted to gain under 4 meV more in the first or 8 meV in the second, and that gain is counted. One that runs out of steps may have up to 50 meV left. The size correction (after Kumagai and Oba) uses a static permittivity of 4.0 to 5.5 by axis.", "The remaining notes are on the crystal's structure and ground state.", "The gap in r²SCAN+rVV10 is typically 20 to 30% too narrow, by our tests."], "caution": "Some of these results are doubtful; see the notes after them.", "structure": {"cell": {"a": 8.066, "b": 8.049, "c": 3.724, "beta": 90.97}, "sites": [["Mg", "2a", 0, 0, 0], ["N", "4i", 0.2654, 0, 0.0079], ["H", "4i", 0.316, 0, 0.7599], ["H", "8j", 0.1851, 0.3989, 0.8645], ["Cl", "4h", 0, 0.2162, 0.5]], "relaxed_in": "r²SCAN+rVV10", "starting_structure": "a calculated one from the Materials Project"}, "values": {"host_band_gap_eV": 6.37, "stable_charges": [1, 0, -1], "transition_levels": [{"charges": "+1/0", "above_valence_band_eV": 4.68, "below_conduction_band_eV": 1.69}, {"charges": "0/-1", "above_valence_band_eV": 5.57, "below_conduction_band_eV": 0.8}], "formation_energy_with_fermi_level_at_valence_band_top_eV": {"+1": -2.5, "0": 2.18, "-1": 7.76}, "formation_energy_with_fermi_level_in_mid_gap_eV": 0.68, "growth_for_these_energies": {"chemical_potentials_from_elements_at_0_K_eV": {"Cl": -2.85}, "in_equilibrium_with": ["N₂ gas at 1000 K and 1 bar", "solid MgCl₂ from the Materials Project", "solid MgNH from our own calculations"]}, "opposite_growth": {"chemical_potentials_from_elements_at_0_K_eV": {"Cl": -1.92}, "in_equilibrium_with": ["N₂ gas at 1000 K and 1 bar", "solid MgCl₂ from the Materials Project", "solid NH₄Cl from the Materials Project"], "adds_to_formation_energy_eV": 0.93}, "unpaired_electrons": {"+1": 0, "0": 1, "-1": 0}, "capture_of_a_carrier": {"charge_before": 0, "captures": "hole", "zero_phonon_line_eV": 4.69, "relaxation_energy_eV": 1.12, "mean_phonon_energy_meV": 63, "huang_rhys_factor": 17.8, "classical_barrier_to_nonradiative_capture_eV": 2.82, "emission_peak_if_radiative_eV": 3.56, "emission_width_at_300_K_eV": 0.68}}, "ground_state": {"method": "r²SCAN+rVV10", "program": "our DFT code", "energy_above_hull_meV_per_atom": 0, "magnetic_order": "none"}, "notes_on_the_results": {"notes": ["The perfect crystal gains by a distortion that a defect or a carrier set off in another calculation, so it is probably unstable at 0 K, and these numbers are for the undistorted form.", "Aligned by the mean electrostatic potential, HSE06's valence-band top lies 0.62 eV below r²SCAN+rVV10's, and its conduction-band bottom 0.26 eV above r²SCAN+rVV10's, whose gap is 5.49 eV with the supercell's settings. Unless it is said below, a deep level stays put while those edges move, so its depth changes by that edge's shift.", "The formation energies and levels are from single points in our DFT code with r²SCAN+rVV10, at the same k-point, on the structures that VASP relaxed: the perfect cell's and the defect's at charges of +1, 0 and −1. The elements' energies are our DFT code's too, as the chemical potentials are. The structures, the spins, the orbitals that decide which states count and the relaxation that follows a capture are VASP's. So are r²SCAN's own gap and band edges above.", "At a charge of +1, its 4 nearest H (at first 2.48 to 2.90 Å away) move about 0.05 Å outwards, and its 2 nearest Mg (at first 2.55 Å away) move about 0.3 Å outwards. At a charge of 0, with one unpaired electron and 59% of the atoms' spin on two Mg, one Cl and four N, its 4 nearest H (at first 2.48 to 2.90 Å away) move by under 0.05 Å on average, and its 2 nearest Mg (at first 2.55 Å away) move by under 0.05 Å on average. At a charge of −1, its 4 nearest H (at first 2.48 to 2.90 Å away) move by up to 0.4 Å inwards, and its 2 nearest Mg (at first 2.55 Å away) move about 0.75 Å inwards.", "By these energies the crystal can't form from Cl₂, H₂ and N₂ at 1000 K and 1 bar (−1.20 eV for Cl, −0.71 eV for H and −1.03 eV for N), so the growth that needs the least of those gases is taken, whether or not it is the best.", "At a charge of 0 the defect can capture a hole from the valence-band top, which frees 4.69 eV. The atoms then move, by 3.1 amu^½ Å in mass-weighted distance, and give 1.12 eV to phonons, so the emission peaks at 3.56 eV. Of that relaxation, 0.37 eV is the correction for the cell's size, mostly for the ions' polarisation beyond it. The motion and its forces are only those within the cell. By the forces that set off that motion, the phonons' mean energy is 63 meV, and so the Huang–Rhys factor is 18. That makes the band 0.63 eV wide at half its height in the cold, and 0.68 eV at 300 K. The two states' parabolas cross 2.8 eV up, which is the classical barrier to capture without light. Any error in HSE06's gap passes into these energies. Stiff modes rule the phonons' mean energy, so the Huang–Rhys factor is a lower bound. In our tests in GaN, this method's emission peaks were 0.15 to 0.9 eV too low.", "With the Fermi level less than 2.50 eV above the valence-band top its energy is below zero, so it would form until it had pushed the Fermi level back.", "HSE06 often makes so wide a gap too narrow, by a few tenths of an eV or, in the widest, by over 2 eV, so levels may lie further from one edge or both than is given, and one just inside the true gap may be missed. The edges' error also passes into the formation energies of charged states, and of those with a shallow or localised carrier.", "The remaining notes are on the crystal's structure and ground state.", "The crystal's relaxation began in space group C2 with 11 atoms in the primitive cell, and ended within 0.03 Å of the higher symmetry of space group C2/m."]}, "run_times": {"this_property": ["Our DFT code, r²SCAN single point, 2 runs (11 atoms): 6 s (72 k-points) and 12 s (320 k-points) on 4 vCPUs (Intel Xeon).", "Our DFT code, r²SCAN single point with band energies, 3 runs (11 atoms): from 7 s (72 k-points, bands at 5 k-points) to 11 s (72 k-points, bands at 151 k-points) on 4 vCPUs (Intel Xeon), summing to 27 s.", "Our DFT code, HSE06 single point (11 atoms, 54 k-points): 15 s on 16 vCPUs (Intel Xeon).", "Our DFT code, r²SCAN DFPT Γ-point phonons, permittivity and Born charges with their ground state (11 atoms, 72 k-points, further k-points of its own for the field's response): 19 s on 16 vCPUs (Intel Xeon).", "pydefect, finite-size charge corrections, 8 runs: 2 s each on 4 vCPUs (Intel Xeon), summing to 16 s.", "Our DFT code, r²SCAN+rVV10 single point, 4 runs (1 k-point): from 20 s (88 atoms) to 45 s (87 atoms, charged cell) on 4 vCPUs (Intel Xeon), summing to 2.0 min.", "Our DFT code, r²SCAN+rVV10 single point with band energies (11 atoms, 175 k-points, bands at 4 k-points): 9 s on 4 vCPUs (Intel Xeon).", "Its runs, timed or not, include those on the perfect crystal, and any on an element, but not those behind its hull of competing phases."]}}